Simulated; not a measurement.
{"formula": "Cu(O2)F", "space_group": "C222_1", "property": "electric field gradients and quadrupole couplings", "method": {"name": "r²SCAN+rVV10", "program": "dft", "known_error": "In our tests on 74 crystals, 83 quadrupole couplings of various elements lay typically 10% from the measured ones, and within 25% four times in five, though small ones can be far off."}, "notes": ["The gradients are for atoms at rest. Vzz is the tensor's principal value of largest size. A coupling is the size of eQVzz/h, for the isotope's tabulated quadrupole moment Q (Stone, IAEA, INDC(NDS)-0833, 2021).", "The remaining notes are on the crystal's structure and ground state.", "r²SCAN+rVV10 puts Cu's and Ag's filled d levels too high, so such a compound's gap is typically 0.8 to 1.5 eV too narrow, and can close."], "caution": "Some of these results are doubtful; see the notes after them.", "structure": {"cell": {"a": 6.263, "b": 5.737, "c": 4.546}, "sites": [["Cu", "4a", 0.2145, 0, 0], ["O", "8c", 0.1026, 0.3639, 0.7719], ["F", "4b", 0, 0.1224, 0.25]], "relaxed_in": "r²SCAN+rVV10", "starting_structure": "a calculated one from the Alexandria database"}, "values": {"sites": {"Cu": {"Vzz_1e21_V_per_m2": -9.02, "asymmetry": 0.19, "Vzz_axis": "at 84° to its shortest bond (to O)", "isotope": "63Cu", "quadrupole_coupling_size_MHz": 48.0, "highest_NQR_line_MHz": 24.1}, "O": {"Vzz_1e21_V_per_m2": 20.6, "asymmetry": 0.6, "isotope": "17O", "quadrupole_coupling_size_MHz": 12.8, "highest_NQR_line_MHz": 3.61}, "F": {"Vzz_1e21_V_per_m2": 13.7, "asymmetry": 0.45}}}, "ground_state": {"method": "r²SCAN+rVV10", "program": "dft", "energy_above_hull_meV_per_atom": 129, "magnetic_order": "none"}, "notes_on_the_results": {"notes": ["By Löwdin's projections, Cu's d orbitals hold 9.26 electrons, and dxy + dx²−y² − (dxz + dyz)/2 − dz² is −0.47, with z along the axis of Vzz. These counts move charge from anions to cations, so they compare only between sites with like neighbours, and to about 0.03 electron. A positive imbalance makes Vzz more positive, but uneven p orbitals, which aren't counted, often outweigh it.", "At O and F, a coarser mesh of k-points may change the gradient by up to a quarter, or by 0.04 × 10²¹ V/m² where it is small.", "The remaining notes are on the crystal's structure and ground state.", "The crystal's relaxation moved far from the starting structure.", "The crystal's strongest bonds, judged by their lengths, formed layers before its relaxation, and now form a three-dimensional network.", "Another structure of this formula, one from the Materials Project in space group Pmn2_1, lies 8 meV per atom below the crystal."]}, "run_times": {"this_property": ["r²SCAN+rVV10 single point with electric field gradients, 2 runs (8 atoms): 15 s (2,178 k-points) and 23 s (4,704 k-points) on 16 vCPUs (AMD EPYC).", "r²SCAN+rVV10 single point (8 atoms, 1,152 k-points): 38 s on 4 vCPUs (AMD EPYC).", "Together these used 13 vCPU-minutes."]}}